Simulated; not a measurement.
{"formula": "Rb3Pr2PmO6", "space_group": "C2/m", "property": "relaxed structure and formation energy", "method": {"name": "r²SCAN", "program": "our DFT code", "known_error": "On compounds of trivalent lanthanides with 4f in the core in our tests, it missed measured volumes by 1.5% and five formation enthalpies by 0.1 eV per atom on average. Its competing phases and elements may have used any of our builds. Put on one zero, their energies agreed within 0.13 meV per atom in nine of ten, but about one magnetic run in fifty ended in another state."}, "notes": ["A learned potential took the relaxation's first steps, and DFT finished it. No distortion of lower symmetry was looked for, except any that an order of spins or orbitals brings, so the crystal may be unstable against one.", "The hull is built from a list of measured and predicted phases of these elements, in the same method. Most of those were relaxed by a learned potential and then loosely by DFT, which in a few left the potential's cell as it was.", "The density takes Pm's mass number as 145.", "A label such as Rb1 counts that element's sites, in the structure's order.", "Our list of phases has no other structure of this formula, so none was compared.", "Pr and Pm are calculated as trivalent, with their 4f electrons held in the core, so those moments and levels are left out. Their PAW files are pslibrary's, regenerated with an added f projector that was set by agreement with VASP.", "Holding 4f in the core leaves false steps in formation energy from one lanthanide to the next. In our tests against measurement, and relative to La₂O₃, the sesquioxides in plain r²SCAN are bound too weakly by 0.4 eV for each Pr, 0.25 for Nd and 0.1 for Sm, and too strongly by up to 0.1 for Tb to Er and 0.2 for Tm. Gd's and Lu's, with 4f in the valence, are 0.15 and 0.2 too weak on that scale. The steps are smaller in alloys. The energy above the hull mostly cancels these steps. A frozen 4f shell overstates the lanthanides' contraction. In our r²SCAN tests against measured cells, insulators' volumes were typically 2% too large with Pr or Nd and 1 to 2% too small with Dy to Tm, against 0.5% too large with Y, La or Lu. Pr's filled 4f level can really lie above the anions' bands, and narrow the gap greatly. Pr₂O₃'s measured optical gap is 3.9 eV (quoted by Boust et al., arXiv:2110.00400), while in our test HSE06 gave 5.3 with Pr's 4f shell frozen.", "Promethium has no stable isotope, so this crystal is radioactive.", "The gap in r²SCAN is usually too narrow, unless a real 4f level lies inside it."], "structure": {"cell": {"a": 6.341, "b": 10.982, "c": 6.896, "beta": 107.84}, "sites": [["Rb", "2a", 0, 0, 0], ["Rb", "4g", 0, 0.334, 0], ["Pr", "4h", 0, 0.1667, 0.5], ["Pm", "2d", 0, 0.5, 0.5], ["O", "4i", 0.2324, 0, 0.683], ["O", "8j", 0.2253, 0.3357, 0.683]], "relaxed_in": "r²SCAN", "before_relaxation": {"source": "a calculated one from the Alexandria database", "space_group": "C2/m", "cell": {"a": 6.378, "b": 11.047, "c": 6.95, "beta": 107.81}, "sites": [["Rb", "2a", 0, 0, 0], ["Rb", "4g", 0, 0.334, 0], ["Pr", "4h", 0, 0.1667, 0.5], ["Pm", "2d", 0, 0.5, 0.5], ["O", "4i", 0.2313, 0, 0.6811], ["O", "8j", 0.2249, 0.3355, 0.6811]]}}, "values": {"formation_energy_eV_per_atom": -2.771, "energy_above_hull_meV_per_atom": 1, "band_gap_eV": 3.83, "gap_is_direct": false, "least_direct_gap_eV": 3.86, "density_g_per_cm3": 5.66, "volume_Å3_per_atom": 19.05, "magnetic_order_without_4f_moments": "none", "dimensions_of_bonding": 3, "is_polar": false, "nearest_neighbours_Å": {"Pm–O": 2.41, "Pr–O": 2.44, "Rb–O": 2.95}, "neighbours": {"Rb1": "6 O (4 at 2.96 and 2 at 2.99 Å) [RbO₆ octahedron, angles 75 to 105°]", "Rb2": "6 O (2 at 2.95, 2 at 2.96 and 2 at 2.99 Å) [RbO₆ octahedron, angles 75 to 104°]", "Pr": "6 O at 2.44 Å [PrO₆ octahedron, angles 81 to 98°]", "Pm": "6 O at 2.41 Å [PmO₆ octahedron, angles 83 to 97°]", "O1": "1 Pm at 2.41 Å, 2 Pr at 2.44 Å and 3 Rb (2 at 2.95 and 1 at 2.99 Å)", "O2": "1 Pm at 2.41 Å, 2 Pr at 2.44 Å and 3 Rb (2 at 2.96 and 1 at 2.99 Å)"}, "shortest_distances_of_other_pairs_Å": {"Rb–Rb": 3.65, "Pr–Pr": 3.66, "Pr–Pm": 3.66, "Rb–Pm": 3.9, "Rb–Pr": 3.9}, "lowest_mixture_of_other_formulas": [{"formula": "RbPrO2", "space_group": "R-3m", "share_of_atoms": 0.667, "formation_energy_eV_per_atom": -2.744, "structure_is_from": "the Materials Project"}, {"formula": "RbPmO2", "space_group": "R-3m", "share_of_atoms": 0.333, "formation_energy_eV_per_atom": -2.827, "structure_is_by_analogy": true}], "energy_above_that_mixture_meV_per_atom": 1}, "notes_on_the_results": {"notes": ["Through its 6 O, Pr shares edges with 3 Pr and 3 Pm. Through its 6 O, Pm shares edges with 6 Pr. That count leaves out Rb.", "The formation energy is relative to bcc Rb, double hcp Pr, double hcp Pm and O₂ molecules.", "No moments survive from a start with parallel spins.", "The band gap is indirect, from Γ to the zone-boundary point k = (0, 1, 0). The least direct gap lies at the zone-boundary point k = (0, 1, 0). Here k is in the reciprocal axes of the conventional cell."]}, "run_times": {"relaxation_and_ground_state": ["The learned potential PET-OMat, first guess at the structure, which DFT may not use (12 atoms): 10 s on 4 vCPUs (AMD EPYC).", "Our DFT code, r²SCAN single point, 2 runs (12 atoms): 18 s (45 k-points, spin-polarised) and 38 s (180 k-points) on 4 vCPUs (Intel Xeon).", "Our DFT code, r²SCAN relaxation (12 atoms, 45 k-points, 6 steps): 25 s on 4 vCPUs (Intel Xeon).", "Our DFT code, r²SCAN single point with band energies (12 atoms, 45 k-points, bands at 97 k-points): 5 s on 16 vCPUs (AMD EPYC).", "Our DFT code, r²SCAN single point with band energies, 2 runs (12 atoms, 45 k-points): 18 s (bands at 30 k-points) and 25 s (bands at 56 k-points) on 4 vCPUs (Intel Xeon).", "Together these used 10 vCPU-minutes."]}}